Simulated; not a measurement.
{"formula": "BaCaBi4O8", "space_group": "R3m", "property": "effective masses", "method": {"name": "r²SCAN without spin–orbit coupling or phonons, as the bare bands' conductivity masses, averaged over each edge's carriers at 300 K", "program": "The DFT code and BoltzTraP2 26.3.1", "known_error": "Without spin–orbit coupling, masses in compounds of Tl, Pb, Bi, Po or At can be far off, and in our tests on two lead chalcogenides were about four times the measured ones or more."}, "notes": ["A carrier's mass is the harmonic mean over directions.", "The distance to the next band is the least at one k-point, among the states within 0.1 eV of the edge.", "Spin–orbit coupling on its heavy atoms can change the masses markedly.", "Coordinates of k are in the reciprocal axes of the conventional cell.", "The remaining notes are on the crystal's structure and ground state.", "The gap in r²SCAN is typically 20 to 30% too narrow, by our tests.", "With spin–orbit coupling a gap in r²SCAN is usually too narrow, so it needn't be nearer the real one than the gap without."], "structure": {"cell": {"a": 7.097, "c": 17.643}, "sites": [["Ba", "3a", 0, 0, 0], ["Ca", "3a", 0, 0, 0.3725], ["Bi", "3a", 0, 0, 0.7525], ["Bi", "9b", 0.1649, 0.8351, 0.2084], ["O", "3a", 0, 0, 0.1453], ["O", "3a", 0, 0, 0.6288], ["O", "9b", 0.1555, 0.8445, 0.4518], ["O", "9b", 0.191, 0.809, 0.9438]], "relaxed_in": "r²SCAN", "starting_structure": "a calculated one from the Alexandria database"}, "values": {"electron_mass_mₑ": 0.73, "electron_masses_by_direction_mₑ": {"in the ab plane": 0.62, "along c": 1.1}, "electron_density_of_states_mass_mₑ": 0.72, "effective_density_of_conduction_states_at_300_K_per_cm3": 1.5e+19, "conduction_bottom_at": "Γ", "distance_to_the_next_conduction_band_eV": 0.9, "hole_mass_mₑ": 2.1, "hole_masses_by_direction_mₑ": {"in the ab plane": 1.9, "along c": 3.0}, "hole_density_of_states_mass_mₑ": 5.4, "effective_density_of_valence_states_at_300_K_per_cm3": 3.1e+20, "valence_top_at": "zone-boundary point k = (0.5, 0, 0.5)", "distance_to_the_next_valence_band_eV": 0.6}, "ground_state": {"method": "r²SCAN", "program": "dft", "energy_above_hull_meV_per_atom": 129, "magnetic_order": "none"}, "run_times": {"this_property": ["r²SCAN single point with band energies (14 atoms, 50 k-points, bands at 32 k-points): 16 s on 4 vCPUs (AMD EPYC).", "r²SCAN single point with band energies, 4 runs (14 atoms, 50 k-points): from 25 s to 33 s (both of those: bands at 320 k-points) on 16 vCPUs (AMD EPYC), summing to 1.9 min.", "BoltzTraP2, band interpolation and Boltzmann transport (14 atoms, 3 bands, 439 irreducible k-points): 4 s on 4 vCPUs (AMD EPYC).", "Together these used 31 vCPU-minutes."]}}